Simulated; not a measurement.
{"formula": "HfCoNiSn", "space_group": "F-43m", "property": "optical response and colour of a metal", "method": {"name": "r²SCAN", "program": "dft", "known_error": "In our tests on 21 metals, its reflectance near 633 nm missed the measured one by 4 percentage points in the median, but by 19 to 28 in copper, TiN and AuAl₂, and in an earlier test by 38 in VN."}, "notes": ["The spectrum is that of independent particles, without local fields or spin–orbit coupling. The free electrons' damping isn't calculated, but taken as 0.1 eV. The transitions between bands are smeared by 0.1 eV, and their lifetimes, which would smooth peaks and dips, are left out.", "A reflectance is a flat surface's at normal incidence, and the colour is that of its mirror reflection in daylight. They and ε are means over polarisations. The film is free-standing and has that mean ε, and the sunlight is AM1.5G. The sphere is far smaller than the wavelength, and a value for a range is a mean over photon energy. The dip is the lowest clear local minimum from 390 to 750 nm, and its place is only rough.", "These are the figures of the magnetic order that is given, and can change much with that order. The plasma energy and colour can be far off if the moments are false. Its magnetic order, with its orbitals, has less symmetry than the structure, and so adds to any difference between polarisations. Domains, or warmth, would average that part out.", "The lowest plasmon is taken as the first energy at which ε₁ rises through zero with an ε₂ under 2, or under 5 if that zero is sharp. The strongest peak of energy loss can lie far higher. Over 8 eV ε₁ often grazes zero, so the plasmon can be many eV wide, and another zero could have counted. Its energy hasn't been tested against measurement.", "The remaining notes are on the crystal's structure and ground state.", "r²SCAN puts the magnetic metals Cr, Fe and Co too low in energy beside many of their compounds, so one that has been made can seem unstable, most of all where that element is among its competing phases.", "r²SCAN can give a metal moments that are too large, or that the real one lacks, and can choose the wrong order."], "caution": "The crystal's structure or ground state is in some doubt; see the notes after the results.", "values": {"unscreened_plasma_energy_of_free_electrons_eV": 1.91, "polarisation_of_plasmon_and_onset": "in the direction in which the crystal conducts best", "lowest_plasmon_eV": 17.7, "interband_onset_eV": null, "reflectance_percent": {"450 nm": 43, "550 nm": 44, "633 nm": 40, "650 nm": 43}, "permittivity_at_633_nm": {"ε1": 5.6, "ε2": 12}, "dip_in_reflectance": {"wavelength_nm": 620, "reflectance_percent": 40}, "interband_ε2": {"0.5 eV": 42, "0.75 eV": 35, "1 eV": 62, "1.25 eV": 26, "1.5 eV": 18, "2 eV": 12, "3 eV": 14, "5 eV": 14}, "colour_CIELAB": {"L*": 72, "a*": -3, "b*": 0, "C*": 3}, "sunlight_absorbed_by_an_opaque_piece_percent": 49, "daylight_through_a_10_nm_film_percent": 29, "width_of_hyperbolic_range_eV": null, "absorption_of_a_small_sphere_in_water_um2_per_um3": {"400 to 700 nm": 12, "700 to 1350 nm": 5.9}, "mean_interband_ε2_from_800_to_2500_nm": 37}, "structure": {"cell": {"a": 6.244}, "sites": [["Hf", "4a", 0, 0, 0], ["Co", "4c", 0.25, 0.25, 0.25], ["Ni", "4d", 0.75, 0.75, 0.75], ["Sn", "4b", 0.5, 0.5, 0.5]], "relaxed_in": "r²SCAN", "starting_structure": "a calculated one from the Open Quantum Materials Database"}, "ground_state": {"method": "r²SCAN", "program": "dft", "energy_above_hull_meV_per_atom": 131, "magnetic_order": "antiferromagnetic"}, "notes_on_the_results": {"notes": ["The free electrons' plasma energy is 1.91 eV (2.1 at 41° from b, 2.1 at 36° from a and 1.4 at 55° from a). The plasmon is given for light polarised in the direction in which the crystal conducts best. That polarisation's ε₁ first rises through zero at 0.45 eV, but with an ε₂ of 43 that is too damped to count as a plasmon. The lowest zero that is sharp, or has little loss, is the plasmon at 17.70 eV.", "Up to 8 eV, the mean ε₂ of the transitions between bands has local peaks of 65 at 1.0 eV and 18 at 4.1 eV. For light polarised in the direction in which the crystal conducts best, the ε₂ of the transitions between bands is already over 1 at 0.3 eV, the lowest energy that is looked at, so no onset is given. A clear window, in which it stays under 1 just above the plasmon, is looked for only where the plasmon lies under 5 eV.", "Between 0.5 and 5 eV, a small sphere of it in water absorbs with its most prominent peak at 1.92 eV, where its cross-section for each volume is 12 μm² per μm³ and ε is 2.2 + 13i for the polarisation that absorbs most. By 5 eV that cross-section has risen further, to 38. The sphere's plasmon needs ε₁ near −3.5 and a small ε₂.", "From 0.3 eV, the lowest energy that is looked at, to 0.45 eV, ε₁ is negative for one polarisation and positive for another, and that is the widest of several such stretches. But to count as hyperbolic it has to be larger in size than ε₂ in both, and no such range is 0.05 eV wide. Within that stretch it comes nearest at 0.30 eV, where ε is −23 + 81i at 36° from b and 55 + 64i at 55° from a.", "The order of its spins splits polarisations that the structure makes alike, so its contrast between polarisations and any hyperbolic range may owe something to that order, and aren't given as values.", "The remaining notes are on the crystal's structure and ground state.", "In its magnetic order, a distortion strains the crystal by up to 0.3% and shifts atoms by up to 0.02 Å, which is averaged out in the structure that is given."]}, "run_times": {"this_property": ["r²SCAN single point with independent-particle optics (8 atoms, 864 k-points, 144 bands, k·p interpolation between the k-points, spin-polarised): 92 s on 16 vCPUs (AMD EPYC)."]}}